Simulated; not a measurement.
{"material": "amorphous Mg₀.₉Ga₀.₁O₁.₀₅ on GaN", "family": "amorphous insulators on GaN and silicon carbide", "design": {"channel": "GaN", "host": "Mg", "guest": "Ga", "share": 0.1, "nitrogen": 0}, "what": "one cell of amorphous Mg₀.₉Ga₀.₁O₁.₀₅", "formula": "Ga6Mg58O67", "method": "Quenched from the melt with the learned potential PET-MAD, which also gave the vibrations, and relaxed with its cell in r²SCAN (our DFT code). The gap with vibrations is from one snapshot, so its difference from the gap at rest is noisy. A gap is at Γ. It passes over one filled level for every 20 anions, and up to as many empty ones that are spread over fewer than ten atoms. The optical permittivity is from r²SCAN in VASP.", "check_against_measurements": {"summary": "Barriers for holes were compared with 18 photoemission values from three groups, mostly of simple oxides on GaN. A change of insulator within one group's values was 0.63 eV off, against 1.03 eV for predicting no change, but among the metal oxides alone it was hardly better than predicting no change. Barriers for electrons failed the same check (1.6 eV off, no better than no change), and oxynitrides, the interface's own dipole and the other properties are unchecked.", "properties": {"barrier for holes": {"bar": "missed, with an error in a change of 0.63 eV, where 0.5 was allowed and predicting no change gives 1.03", "least_change_taken_as_resolved": "0.65 eV"}}, "failed": {"barrier for electrons": "an error in a change of 1.63 eV, against a bar of 0.50 and 1.60 for predicting no change"}}, "known_limit": "Against 12 measured cases on GaN and SiC, ten of this method's conduction edges were within about 0.8 eV, as often high as low. MgO's was about 3 eV too low, and that of an oxide of Al and Ti 1.5 eV too high. So a change in the barrier for electrons between insulators was no better than predicting none.", "caveats": ["By our own rule, a cell is partly crystallised if its cations' strongest Bragg peak is over half a perfect crystal's. Glassy ones have 0.15 to 0.4 of it, and some lie between.", "The hybrid's gaps of these glasses can miss those of real films by about 2 eV either way. Silica's is 9.9 eV against a measured 8.9 (Afanas'ev and Stesmans, 2000), and MgO's barriers on GaN are 2.3 eV for holes and 0.1 for electrons, against a measured 1.2 and 2.8 (Supardan and colleagues, 2019)."], "quench_ps": 13.8, "partly_crystallised": false, "density_g_cm3": 3.164, "optical_permittivity_zz": 2.956, "gap_ev": {"r2scan": 3.279, "hse06": 4.24, "dielectric_dependent_pbe0": 5.798, "dielectric_dependent_pbe0_with_vibrations": 5.459}, "cations": {"Ga": {"anions_around": 4.0, "median_bond_angstrom": 1.865}, "Mg": {"anions_around": 4.534, "median_bond_angstrom": 2.023}}, "largest_force_left_ev_angstrom": 0.03, "structure_from_learned_potential": {"lattice_angstrom": [[11.522, 0.0, 0.0], [0.0, 11.522, 0.0], [0.0, 0.0, 11.522]], "sites_fractional": [["Mg", 0.4345, 0.7905, 0.1683], ["Mg", 0.3377, 0.0245, 0.2475], ["Mg", 0.786, 0.9418, 0.8968], ["O", 0.8446, 0.7881, 0.8472], ["O", 0.1577, 0.9697, 0.4398], ["Ga", 0.881, 0.1184, 0.7071], ["Mg", 0.9064, 0.1629, 0.4266], ["Ga", 0.4618, 0.8064, 0.7263], ["Mg", 0.0886, 0.9015, 0.8459], ["O", 0.8412, 0.194, 0.5775], ["O", 0.0346, 0.8737, 0.1658], ["Mg", 0.4154, 0.1999, 0.6428], ["O", 0.8895, 0.6871, 0.1124], ["O", 0.4273, 0.4535, 0.4221], ["O", 0.9279, 0.5205, 0.8937], ["O", 0.4306, 0.0285, 0.0873], ["O", 0.3279, 0.6891, 0.0782], ["O", 0.112, 0.3123, 0.7224], ["Mg", 0.1868, 0.9109, 0.1047], ["Mg", 0.779, 0.5056, 0.5658], ["Ga", 0.2212, 0.1773, 0.0291], ["O", 0.4812, 0.3029, 0.2548], ["Mg", 0.5158, 0.5075, 0.549], ["O", 0.2812, 0.0727, 0.6272], ["O", 0.361, 0.5494, 0.6298], ["Mg", 0.3038, 0.314, 0.2178], ["Mg", 0.4281, 0.9761, 0.5695], ["O", 0.6585, 0.0528, 0.9376], ["O", 0.8376, 0.6339, 0.6705], ["Mg", 0.1138, 0.4685, 0.1603], ["O", 0.2832, 0.8563, 0.2352], ["Mg", 0.9713, 0.1368, 0.9232], ["O", 0.2969, 0.1765, 0.3334], ["Mg", 0.2746, 0.658, 0.2479], ["Mg", 0.1807, 0.1593, 0.7448], ["Mg", 0.7279, 0.7554, 0.129], ["Mg", 0.6109, 0.9733, 0.0813], ["Mg", 0.2587, 0.7512, 0.9421], ["O", 0.6444, 0.3897, 0.5698], ["O", 0.1354, 0.5738, 0.7512], ["Mg", 0.6462, 0.3211, 0.2229], ["Mg", 0.2883, 0.5289, 0.4736], ["O", 0.8678, 0.5683, 0.4228], ["O", 0.7129, 0.4377, 0.8277], ["Mg", 0.9168, 0.7885, 0.6903], ["Mg", 0.4701, 0.4847, 0.267], ["O", 0.363, 0.813, 0.5856], ["O", 0.3075, 0.4856, 0.2049], ["O", 0.3497, 0.2749, 0.0555], ["Mg", 0.496, 0.19, 0.1192], ["Mg", 0.0326, 0.9288, 0.3364], ["Mg", 0.7802, 0.1174, 0.2535], ["O", 0.066, 0.2134, 0.4513], ["Ga", 0.8342, 0.7322, 0.4179], ["Mg", 0.3964, 0.5502, 0.7967], ["Mg", 0.3729, 0.0016, 0.9207], ["O", 0.5205, 0.1585, 0.5076], ["Mg", 0.1189, 0.1648, 0.2883], ["O", 0.6233, 0.3018, 0.0492], ["O", 0.2319, 0.9152, 0.9411], ["Mg", 0.501, 0.7805, 0.4574], ["O", 0.9255, 0.435, 0.1598], ["O", 0.9673, 0.9727, 0.946], ["Mg", 0.6289, 0.6298, 0.3373], ["O", 0.1303, 0.3048, 0.196], ["O", 0.4616, 0.9607, 0.7753], ["Mg", 0.7786, 0.6214, 0.8355], ["O", 0.1842, 0.0751, 0.1461], ["Mg", 0.7303, 0.9672, 0.5548], ["Ga", 0.0712, 0.5929, 0.8968], ["O", 0.7811, 0.2802, 0.334], ["Mg", 0.9283, 0.0018, 0.1171], ["Mg", 0.2764, 0.8464, 0.4094], ["O", 0.4358, 0.9437, 0.3917], ["O", 0.9509, 0.0708, 0.2853], ["O", 0.6199, 0.0999, 0.208], ["Mg", 0.0341, 0.3318, 0.5676], ["O", 0.5832, 0.8807, 0.5805], ["O", 0.8224, 0.8258, 0.5486], ["O", 0.8492, 0.2169, 0.836], ["O", 0.468, 0.6816, 0.3026], ["Mg", 0.24, 0.701, 0.6647], ["Mg", 0.6385, 0.3342, 0.726], ["O", 0.729, 0.7572, 0.3031], ["O", 0.762, 0.0089, 0.7227], ["O", 0.7894, 0.907, 0.0761], ["O", 0.3185, 0.3981, 0.8181], ["O", 0.5697, 0.8054, 0.072], ["Mg", 0.0713, 0.614, 0.4109], ["Mg", 0.2245, 0.16, 0.4879], ["O", 0.9847, 0.7679, 0.3702], ["O", 0.7059, 0.6058, 0.9987], ["Mg", 0.8742, 0.3841, 0.798], ["Mg", 0.1597, 0.3715, 0.8769], ["Mg", 0.8266, 0.4491, 0.3002], ["Mg", 0.5693, 0.0519, 0.3702], ["O", 0.3478, 0.7169, 0.8064], ["O", 0.8702, 0.1629, 0.0798], ["Mg", 0.1411, 0.9601, 0.6067], ["Mg", 0.406, 0.2775, 0.8904], ["Mg", 0.6235, 0.4548, 0.9729], ["O", 0.1045, 0.612, 0.2405], ["O", 0.6561, 0.4871, 0.256], ["Mg", 0.5566, 0.6853, 0.9519], ["O", 0.7334, 0.0661, 0.4185], ["Mg", 0.9825, 0.2843, 0.1148], ["O", 0.1183, 0.4913, 0.5262], ["Mg", 0.9306, 0.805, 0.9957], ["Mg", 0.8549, 0.538, 0.0505], ["O", 0.9046, 0.4142, 0.6365], ["Mg", 0.7356, 0.1965, 0.9786], ["Mg", 0.6916, 0.2358, 0.4898], ["O", 0.475, 0.5298, 0.9474], ["O", 0.5876, 0.7133, 0.7767], ["Mg", 0.001, 0.548, 0.6504], ["O", 0.2869, 0.1469, 0.8791], ["O", 0.0364, 0.0607, 0.7304], ["Mg", 0.2414, 0.4172, 0.6643], ["O", 0.1606, 0.4984, 0.9939], ["Mg", 0.6836, 0.7399, 0.6319], ["Mg", 0.5996, 0.059, 0.7833], ["Mg", 0.4216, 0.2823, 0.4193], ["O", 0.2323, 0.6805, 0.4231], ["O", 0.0918, 0.8194, 0.6872], ["Ga", 0.0018, 0.7251, 0.2117], ["O", 0.0853, 0.2468, 0.9703], ["O", 0.3095, 0.297, 0.5586], ["O", 0.6165, 0.6405, 0.5091], ["O", 0.0839, 0.7428, 0.9422], ["O", 0.5247, 0.22, 0.7725], ["Mg", 0.3307, 0.5211, 0.0399]]}, "structure_after_r2scan": {"lattice_angstrom": [[11.14, 0.129, 0.285], [0.129, 11.762, -0.012], [0.285, -0.012, 11.623]], "sites_fractional": [["Mg", 0.4378, 0.7826, 0.181], ["Mg", 0.3492, 0.0286, 0.2461], ["Mg", 0.7941, 0.9436, 0.8961], ["O", 0.8455, 0.7852, 0.856], ["O", 0.1527, 0.9683, 0.4488], ["Ga", 0.8757, 0.1227, 0.7015], ["Mg", 0.8922, 0.1622, 0.4321], ["Ga", 0.4588, 0.8003, 0.7349], ["Mg", 0.1007, 0.8851, 0.858], ["O", 0.8001, 0.1987, 0.5895], ["O", 0.0382, 0.8727, 0.1622], ["Mg", 0.4219, 0.201, 0.632], ["O", 0.8771, 0.6912, 0.1224], ["O", 0.4193, 0.4482, 0.4285], ["O", 0.9307, 0.5183, 0.8949], ["O", 0.4262, 0.0416, 0.0795], ["O", 0.3379, 0.6846, 0.0885], ["O", 0.0945, 0.3317, 0.7367], ["Mg", 0.1971, 0.9198, 0.1105], ["Mg", 0.7756, 0.5085, 0.5688], ["Ga", 0.2212, 0.1783, 0.0248], ["O", 0.4758, 0.3071, 0.2484], ["Mg", 0.5146, 0.5048, 0.549], ["O", 0.2877, 0.0658, 0.6231], ["O", 0.3594, 0.5535, 0.6313], ["Mg", 0.2981, 0.316, 0.2109], ["Mg", 0.4255, 0.962, 0.5812], ["O", 0.6595, 0.0528, 0.9357], ["O", 0.8431, 0.6344, 0.6715], ["Mg", 0.1035, 0.4682, 0.1574], ["O", 0.2907, 0.8695, 0.2383], ["Mg", 0.9938, 0.134, 0.8944], ["O", 0.2909, 0.174, 0.3277], ["Mg", 0.2712, 0.6487, 0.25], ["Mg", 0.1901, 0.1831, 0.722], ["Mg", 0.7249, 0.7799, 0.1538], ["Mg", 0.607, 0.9785, 0.0803], ["Mg", 0.2628, 0.7447, 0.9587], ["O", 0.643, 0.3931, 0.5657], ["O", 0.1336, 0.5799, 0.7453], ["Mg", 0.6494, 0.3221, 0.2137], ["Mg", 0.2891, 0.5492, 0.4771], ["O", 0.8636, 0.5724, 0.4166], ["O", 0.7228, 0.4293, 0.8111], ["Mg", 0.9184, 0.789, 0.698], ["Mg", 0.4681, 0.4799, 0.2718], ["O", 0.3634, 0.8061, 0.595], ["O", 0.305, 0.4833, 0.207], ["O", 0.3475, 0.2775, 0.0461], ["Mg", 0.4964, 0.1954, 0.1143], ["Mg", 0.032, 0.9304, 0.338], ["Mg", 0.7813, 0.1145, 0.2494], ["O", 0.0562, 0.2085, 0.4556], ["Ga", 0.8266, 0.7337, 0.4233], ["Mg", 0.3984, 0.5463, 0.7961], ["Mg", 0.3723, 0.0046, 0.9178], ["O", 0.5156, 0.1742, 0.4883], ["Mg", 0.1093, 0.1691, 0.2859], ["O", 0.6257, 0.3014, 0.043], ["O", 0.2412, 0.9066, 0.9491], ["Mg", 0.5245, 0.7874, 0.4514], ["O", 0.92, 0.4363, 0.1555], ["O", 0.9733, 0.9766, 0.9382], ["Mg", 0.6317, 0.6194, 0.3435], ["O", 0.1215, 0.3084, 0.1985], ["O", 0.4642, 0.9532, 0.7771], ["Mg", 0.7813, 0.6133, 0.8355], ["O", 0.1701, 0.0804, 0.138], ["Mg", 0.7361, 0.9641, 0.5552], ["Ga", 0.0737, 0.5927, 0.8949], ["O", 0.7781, 0.2774, 0.3314], ["Mg", 0.9425, 0.0106, 0.1112], ["Mg", 0.2794, 0.8466, 0.4107], ["O", 0.4417, 0.9407, 0.3989], ["O", 0.9553, 0.0725, 0.2864], ["O", 0.6121, 0.0976, 0.2113], ["Mg", 0.0514, 0.3384, 0.558], ["O", 0.5886, 0.879, 0.5817], ["O", 0.8286, 0.8218, 0.5546], ["O", 0.852, 0.2147, 0.8341], ["O", 0.4659, 0.6731, 0.3101], ["Mg", 0.2385, 0.705, 0.6759], ["Mg", 0.6795, 0.3118, 0.7064], ["O", 0.7044, 0.7675, 0.3262], ["O", 0.7739, 0.0001, 0.7218], ["O", 0.7936, 0.9167, 0.0849], ["O", 0.3241, 0.3918, 0.8076], ["O", 0.5726, 0.8093, 0.0785], ["Mg", 0.0612, 0.6156, 0.4081], ["Mg", 0.2178, 0.1374, 0.4814], ["O", 0.977, 0.7729, 0.3643], ["O", 0.7013, 0.5924, 0.9921], ["Mg", 0.8991, 0.3778, 0.7921], ["Mg", 0.1645, 0.3704, 0.8852], ["Mg", 0.8267, 0.4446, 0.3033], ["Mg", 0.5713, 0.0529, 0.3745], ["O", 0.3421, 0.7105, 0.8138], ["O", 0.862, 0.1632, 0.0897], ["Mg", 0.1395, 0.9644, 0.6175], ["Mg", 0.4131, 0.2719, 0.8782], ["Mg", 0.627, 0.4465, 0.9547], ["O", 0.0979, 0.6101, 0.2376], ["O", 0.6566, 0.4823, 0.2597], ["Mg", 0.5568, 0.6813, 0.9611], ["O", 0.7399, 0.0603, 0.4183], ["Mg", 0.9745, 0.2831, 0.1126], ["O", 0.1212, 0.4964, 0.5222], ["Mg", 0.9251, 0.8056, 0.0031], ["Mg", 0.8486, 0.5438, 0.0547], ["O", 0.9052, 0.4117, 0.6246], ["Mg", 0.7411, 0.1914, 0.9756], ["Mg", 0.6747, 0.2483, 0.4786], ["O", 0.4742, 0.5269, 0.9415], ["O", 0.5888, 0.7114, 0.7823], ["Mg", 0.9996, 0.5444, 0.6508], ["O", 0.284, 0.1478, 0.8698], ["O", 0.0397, 0.0846, 0.7171], ["Mg", 0.2385, 0.4271, 0.6663], ["O", 0.1664, 0.5015, 0.9922], ["Mg", 0.6858, 0.7378, 0.6373], ["Mg", 0.6038, 0.0528, 0.7825], ["Mg", 0.4054, 0.2831, 0.4119], ["O", 0.2227, 0.6879, 0.4165], ["O", 0.0944, 0.8272, 0.6985], ["Ga", 0.0003, 0.7289, 0.209], ["O", 0.0812, 0.2492, 0.9719], ["O", 0.28, 0.2811, 0.5728], ["O", 0.6227, 0.6363, 0.5155], ["O", 0.0846, 0.7367, 0.9496], ["O", 0.5372, 0.2113, 0.7566], ["Mg", 0.3353, 0.5195, 0.0449]]}, "run_times": ["r²SCAN and HSE06 on the channel's crystal in our DFT code (4 atoms): 11 s on 16 vCPUs (Intel Xeon).", "melt, quench and vibrations of the glass with PET-MAD, 6 runs (131 atoms): 2,876 to 3,607 s each on 4 vCPUs (AMD EPYC).", "r²SCAN relaxation of the glass in our DFT code, 6 runs (131 atoms): 133 to 671 s each on 16 vCPUs (AMD EPYC, Intel Xeon).", "levels of the glass in our DFT code, once with HSE06 and twice with dielectric-dependent PBE0, 6 runs (131 atoms): 381 to 1,175 s each on 16 vCPUs (AMD EPYC).", "melt and quench of the insulator on the channel with PET-MAD, 10 runs (308 atoms): 598 to 1,970 s each on 16 vCPUs (AMD EPYC, Intel Xeon).", "r²SCAN relaxation of the stack in our DFT code, 10 runs (398 atoms): 412 to 1,269 s each on 16 vCPUs (Intel Xeon)."]}